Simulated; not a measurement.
{"formula": "Pd2Cu2Ag7", "space_group": "C2/m", "property": "plasma frequency and Fermi velocity", "method": {"name": "r²SCAN", "program": "The DFT code and BoltzTraP2 26.3.1", "known_error": "In our tests on 28 metals, its plasma frequencies missed the measured ones by 13% in the median and were mostly too high, most of all in the magnets Fe and FeSn, at 1.7 and 2.6 times the measured."}, "notes": ["BoltzTraP2 interpolated the bands from 2444 irreducible k-points. The sums over the Fermi surface are at 300 K, without spin–orbit coupling. The plasma frequency is Drude's, unscreened. All electrons are taken to have one mean free path λ, which isn't calculated. Correlations that make electrons heavier are left out."], "structure": {"cell": {"a": 7.15, "b": 7.625, "c": 6.759, "beta": 103.3}, "sites": [["Pd", "4i", 0.4051, 0, 0.6568], ["Cu", "4g", 0, 0.3295, 0], ["Ag", "2c", 0, 0, 0.5], ["Ag", "4i", 0.1564, 0, 0.9193], ["Ag", "8j", 0.2367, 0.3114, 0.7037]], "relaxed_in": "r²SCAN", "starting_structure": "a calculated one from the Alexandria database"}, "values": {"plasma_frequency_eV": 6.22, "rms_fermi_velocity_1e5_m_per_s": 9.45, "resistivity_times_mean_free_path_1e-16_ohm_m2": 12.3, "lowest_plasma_frequency_eV": 5.89, "highest_plasma_frequency_eV": 6.52, "resistivity_times_mean_free_path_along_best_axis_1e-16_ohm_m2": 11.2, "resistivity_times_mean_free_path_along_worst_axis_1e-16_ohm_m2": 13.6}, "ground_state": {"method": "r²SCAN", "program": "dft", "energy_above_hull_meV_per_atom": 103, "magnetic_order": "none"}, "notes_on_the_results": {"notes": ["The plasma frequency is 6.52 eV at 7° from c, 6.24 along b and 5.89 at 7° from the normal to the bc plane, with a root mean square of 6.22. On their own k-mesh, these sums have 0.27 states per eV and atom at the Fermi level.", "The resistivity times λ is 11.2 × 10⁻¹⁶ Ω m² at 11° from c, 12.4 along b and 13.6 at 11° from the normal to the bc plane, with a harmonic mean of 12.3."]}, "run_times": {"this_property": ["r²SCAN single point with band energies, 11 runs (11 atoms, 252 k-points): from 14 s (bands at 433 k-points) to 51 s (bands at 611 k-points) on 16 vCPUs, summing to 6.2 min.", "BoltzTraP2, band interpolation and Boltzmann transport, 4 runs (11 atoms, 6 bands): from 8 s (130 irreducible k-points) to 35 s (2,444 irreducible k-points) on 4 vCPUs (AMD EPYC), summing to 69 s.", "Together these used 1.7 vCPU-hours."]}}